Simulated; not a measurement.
{"formula": "Y2FeNpO8", "space_group": "Cmmm", "property": "relaxed structure and formation energy", "method": {"name": "r²SCAN+U (U = 2.5 eV on Fe)", "program": "dft", "known_error": "On oxides and halides with a U in our tests, it missed measured formation enthalpies by 0.03 eV per atom and volumes by 1% on average."}, "notes": ["A learned potential took the relaxation's first steps, and DFT finished it. No distortion of lower symmetry was looked for, except any that an order of spins or orbitals brings, so the crystal may be unstable against one.", "The values with spin–orbit coupling rest on a further run, with no atom moved and the spins started along c. All the others leave it out. With Pa to Cm we haven't tested the coupling's effect on the formation energy against measurement, and it can differ much between functionals and between programs.", "The hull is built from a list of measured and predicted phases of these elements, in the same method. Most of those were relaxed by a learned potential and then loosely by DFT, which in a few left the potential's cell as it was.", "The energies of the metals with a U, and of O₂, F₂ and Cl₂, each have a shift that is fitted to measured formation enthalpies.", "A label such as O1 counts that element's sites, in the structure's order.", "Our list of phases has no other structure of this formula, so none was compared.", "Neptunium has no stable isotope, so this crystal is radioactive.", "Its gap is called direct or indirect in the zone of the magnetic cell, which is twice as large as the crystal's primitive cell and folds its bands.", "In our tests on oxides, the gap in r²SCAN with a U missed measured ones by 0.5 eV on average, and was about as often too wide as too narrow.", "With spin–orbit coupling a gap in r²SCAN+U is usually too narrow, so it needn't be nearer the real one than the gap without.", "r²SCAN+U can choose the wrong magnetic order, or give one to a crystal that really has none."], "values": {"formation_energy_eV_per_atom": -2.969, "energy_above_hull_meV_per_atom": 123, "band_gap_eV": 1.04, "gap_is_direct": false, "least_direct_gap_eV": 1.08, "density_g_per_cm3": 6.05, "volume_Å3_per_atom": 13.68, "magnetic_order": "antiferromagnetic", "kind_of_order_is_decided_in_this_method": true, "net_moment_μB_per_formula_unit": 0.0, "formation_energy_with_spin_orbit_eV_per_atom": -3.004, "band_gap_with_spin_orbit_eV": 0.86, "dimensions_of_bonding": 3, "is_polar": false, "nearest_neighbours_Å": {"Fe–O": 1.89, "Np–O": 1.98, "Y–O": 2.19}, "neighbours": {"Y": "6 O (2 at 2.19, 2 at 2.27 and 2 at 2.30 Å) [YO₆ octahedron, angles 76 to 99°]", "Fe": "6 O (2 at 1.89 and 4 at 2.22 Å, the nearest two 180° apart) [FeO₆ octahedron, uneven bonds, angles 71 to 109°]", "Np": "6 O (2 at 1.98 and 4 at 2.03 Å) [NpO₆ octahedron, angles 78 to 102°]", "O1": "1 Fe at 1.89 Å and 2 Y at 2.19 Å", "O2": "1 Np at 1.98 Å and 2 Y at 2.27 Å", "O3": "1 Np at 2.03 Å, 1 Fe at 2.22 Å and 1 Y at 2.30 Å"}, "shortest_distances_of_other_pairs_Å": {"Y–Y": 3.21, "Fe–Np": 3.39, "Y–Fe": 3.75, "Y–Np": 3.83}, "lowest_mixture_of_other_formulas": [{"formula": "Y2NpO6", "space_group": "P4_2/mnm", "share_of_atoms": 0.75, "formation_energy_eV_per_atom": -3.65, "structure_is_from": "Alexandria"}, {"formula": "Fe2O3", "space_group": "R-3c", "share_of_atoms": 0.208, "formation_energy_eV_per_atom": -1.703, "structure_is_from": "the Materials Project"}, {"formula": "O2", "share_of_atoms": 0.042}], "energy_above_that_mixture_meV_per_atom": 123}, "structure": {"cell": {"a": 6.771, "b": 7.146, "c": 6.788}, "sites": [["Y", "4k", 0, 0, 0.2368], ["Fe", "2b", 0.5, 0, 0], ["Np", "2c", 0.5, 0, 0.5], ["O", "4g", 0.2202, 0, 0], ["O", "4h", 0.2071, 0, 0.5], ["O", "8n", 0, 0.3202, 0.2675]], "relaxed_in": "r²SCAN+U (U = 2.5 eV on Fe)", "before_relaxation": {"source": "a calculated one from the Alexandria database", "space_group": "Cmmm", "cell": {"a": 6.852, "b": 7.233, "c": 6.821}, "sites": [["Y", "4k", 0, 0, 0.2368], ["Fe", "2b", 0.5, 0, 0], ["Np", "2c", 0.5, 0, 0.5], ["O", "4g", 0.2194, 0, 0], ["O", "4h", 0.2079, 0, 0.5], ["O", "8n", 0, 0.3204, 0.2676]]}}, "notes_on_the_results": {"notes": ["Through its 6 O, Y shares edges with 2 Y, and corners with 4 Fe and 4 Np. Through its 6 O, Fe shares edges with 2 Np, and corners with 8 Y. Through its 6 O, Np shares edges with 2 Fe, and corners with 8 Y.", "The formation energy is relative to hcp Y (ferromagnetic in r²SCAN, unlike the real metal; the moments lower that metal by about 40 meV per Y atom), Fe's fitted energy, α-Np and O₂'s fitted energy.", "Occupations of the d shells' natural orbitals, out of 1 for each spin, with U = 2.5 eV on Fe: Fe, majority 1.00 × 2, 0.99 × 2, 0.97 and minority 0.26, 0.20, 0.15, 0.12, 0.04."]}, "run_times": {"relaxation_and_ground_state": ["The learned potential PET-OMat, first guess at the structure, which DFT may not use (12 atoms): 8 s on 4 vCPUs (AMD EPYC).", "r²SCAN+U single point, 11 runs: from 22 s (12 atoms, 72 k-points, light settings) to 83 s (12 atoms, 256 k-points, spin-polarised) on 4 vCPUs (Intel Xeon), summing to 6.5 min.", "r²SCAN+U single point, 4 runs (spin-polarised): from 11 s (24 atoms, 48 k-points, light settings) to 54 s (24 atoms, 128 k-points) on 16 vCPUs (Intel Xeon), summing to 1.8 min.", "r²SCAN+U relaxation, 2 runs (12 atoms, 108 k-points, spin-polarised, 8 steps): 53 s to 2.3 min each on 16 vCPUs (Intel Xeon).", "r²SCAN+U search for the lowest filling of the orbitals (12 atoms, 3×3×3 k-mesh, spin-polarised, light settings): 28 s on 4 vCPUs (Intel Xeon).", "r²SCAN+U single point with band energies, 3 runs (24 atoms, spin-polarised): from 25 s (16 k-points, bands at 13 k-points) to 1.8 min (128 k-points, bands at 70 k-points) on 16 vCPUs (Intel Xeon), summing to 3.6 min.", "r²SCAN+U+SOC single point with band energies, 2 runs (24 atoms, 16 k-points): 3.9 min (bands at 13 k-points) and 31 min (with a search for the band edges over many further k-points) on 16 vCPUs (Intel Xeon).", "Together these used 12 vCPU-hours."]}}